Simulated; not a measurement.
{"formula": "KTl2InCl6", "space_group": "R-3", "property": "spin–orbit splittings at the band edges", "method": {"name": "r²SCAN with spin–orbit coupling", "program": "dft", "known_error": "In our tests on 11 semiconductors with no atom heavier than tellurium, r²SCAN's split-off energies were typically 5% under the measured ones (in Carrier and Wei, arXiv:cond-mat/0403409), while its gaps are usually too narrow, and its spin splittings have had only one test against measurement (Sakano et al., arXiv:1205.3005)."}, "notes": ["The bands, and so the gap, were made self-consistent with spin–orbit coupling, with no atom moved.", "The crystal has an inversion, which with time reversal keeps every level twofold, so no band's spins are split.", "Coordinates of k are in the reciprocal axes of the conventional cell.", "The remaining notes are on the crystal's structure and ground state.", "Without spin–orbit coupling, the gap in r²SCAN+rVV10 of a halide of Tl or Pb is typically about 10% too narrow."], "structure": {"cell": {"a": 7.842, "c": 16.782}, "sites": [["K", "3a", 0, 0, 0], ["Tl", "6c", 0, 0, 0.2615], ["In", "3b", 0, 0, 0.5], ["Cl", "18f", 0.048, 0.2824, 0.5872]], "relaxed_in": "r²SCAN+rVV10", "starting_structure": "a calculated one from the Alexandria database"}, "values": {"r²SCAN_gap_without_the_coupling_eV": 4.11, "r²SCAN_gap_with_the_coupling_eV": 4.11, "valence_top_at": "zone-boundary point k = (0, 0, 1.5)", "conduction_bottom_at": "Γ", "valence_spin_splitting_meV": 0, "valence_spin_splitting_coefficient_α_eV_Å": 0, "conduction_spin_splitting_meV": 0, "conduction_spin_splitting_coefficient_α_eV_Å": 0}, "ground_state": {"method": "r²SCAN+rVV10", "program": "dft", "energy_above_hull_meV_per_atom": 30, "magnetic_order": "none"}, "notes_on_the_results": {"notes": ["Without the coupling, neither edge is a threefold level that lies clear of the other bands, so no split-off energy is given.", "The remaining notes are on the crystal's structure and ground state.", "The crystal's relaxation began in space group R3 with 10 atoms in the primitive cell, and ended within 0.03 Å of the higher symmetry of space group R-3."]}, "run_times": {"this_property": ["r²SCAN single point, 2 runs (10 atoms): 11 s (50 k-points) and 24 s (162 k-points) on 4 vCPUs (Intel Xeon).", "r²SCAN single point with band energies, 2 runs (10 atoms, 50 k-points): 15 s (bands at 6 k-points) and 21 s (bands at 46 k-points) on 4 vCPUs (Intel Xeon).", "r²SCAN+SOC single point with band energies (10 atoms, 50 k-points, with a search for the band edges over many further k-points): 10 s on 16 vCPUs (Intel Xeon).", "Together these used 7.4 vCPU-minutes."]}}